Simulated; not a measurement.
{"title": "On α-cristobalite SiO₂(101) with 4.9 F per nm², one Si atom takes 1 NH₂ in exchange for the surface's halide", "sort": "ligand exchange", "process": "A model of a step in thermal atomic layer etching. Materials and reagents are varied systematically, so this pair needn't be a known or workable etch.", "surface": "α-cristobalite SiO₂(101) with 4.9 F per nm². The reacting atom is one of the top Si atoms, chosen for its bonds to F. It starts with 3 O and 1 F as neighbours, of which 1 F is terminal.", "notation": "Each energy is that of its equation's right side less the left, so it's negative where energy is released. What isn't in square brackets is a gas.", "series": [{"series": "On fluorides and fluorinated surfaces, a metal atom takes 1 NH₂ in exchange for the surface's halide", "what_changes": "the surface", "here": "α-cristobalite SiO₂(101) with 4.9 F per nm²"}, {"series": "On α-cristobalite SiO₂(101) with 4.9 F per nm², one Si atom takes 1 of an anionic ligand in exchange for the surface's halide", "what_changes": "the ligand", "here": "NH₂"}], "method": {"slab": "The slab was cut from the bulk crystal, with two sheets of tetrahedra. Its lowest layers are held at the bulk's places, and their cut bonds are capped with H. Its top was annealed with the learned potential PET-MAD-S 1.6, and r²SCAN+rVV10 then chose among several forms. For this record DFT relaxed all but the 40 held atoms of the slab's 104 (Si₃₂H₈O₅₆F₈), in a periodic cell of 12.86 by 12.86 Å at 99° (1.63 nm²) that is 27.5 Å high.", "dft": "Plane-wave PAW DFT in our DFT code, with a cutoff of 570 eV (around which the plane waves fade out), the Γ point alone, Gaussian smearing of 0.02 eV and a dipole correction. Each gas is one molecule in a box, at the same cutoff. Structures were converged on r²SCAN+rVV10's own forces, to 0.03 eV/Å unless a doubt says otherwise, by our optimiser, in which a learned potential only chooses the next point. Each energy is then a single point with a search for lower electronic states, magnetic ones included. The values in HSE06-D3(BJ), rev-vdW-DF2, RPBE and ωB97M-V are such single points on r²SCAN+rVV10's structures, and not those methods' own minima or saddles. RPBE has no dispersion term, so can put a state that dispersion binds, as it does a large adsorbed molecule, far too high.", "search": "Each changed surface was searched with the potential PET-MAD-S 1.6, learned from r²SCAN without spin, with D3(BJ) added, in 144 relaxations from random starts, short hot dynamics, ligands placed anew and hops of anions. Only forms in which every ligand is whole and bonded to the reacting atom, and no other metal atom has moved by over 1.6 Å, were counted. Molecules' shapes and spins were searched with the learned potential OrbMol-v2. DFT relaxed the lowest one or few of each, and its own lowest is given. A lower form may exist."}, "known_errors": ["This sort missed our check against the temperatures at which chlorosilanes and TiCl₄ begin to etch fluoride powders, which tests only an order. Over 17 cases, the energy of an atom's whole removal from one flat face in r²SCAN+rVV10 put 28 of 38 like pairs (74%) in the measured order, where the mark was 75% and chance gives 50%. Those cases rest on seven slabs, and no other ligand or sort of surface was tested.", "A search with twice the effort and another seed led DFT to a form of one of the changed surfaces over 0.1 eV lower in 11 of 46 repeated cases (by up to 1.33 eV). Those repeats were made without any deeper search. On halides, slabs with 1.5 to 2.1 times the atoms changed 12 cases' energies by 0.076 eV on average (2.1% of their mean size), and by at most 0.22. VASP, on the same structures and where it found the same total moments, changed 26 cases' energies by 0.035 eV on average (1.3% of their mean size), and by at most 0.18. A finer k-mesh changed 24 cases' energies by 0.007 eV on average (0.2% of their mean size), and by at most 0.08.", "With two or more ligands on the atom, one search alone can miss a far lower form. ", "Molecules and crystals passed our check of the changes between like cases, against measured or tabulated enthalpies, which include the vibrations that these energies lack. r²SCAN+rVV10's mean errors, with their shares of the enthalpies' mean size, were 0.17 eV (5%) for 19 sublimations of halides, 0.10 eV (9%) for 13 gaseous dimers and adducts, 0.31 eV (33%) for 9 gas reactions that each exchange two to four F for Cl (half of it from InF₃ alone) and 0.33 eV (35%) for 4 reactions that form gaseous acetylacetonates. In the first two groups its values mostly lie above the enthalpies. On r²SCAN+rVV10's structures the four shares were 4, 8, 50 and 52% in HSE06-D3(BJ); 11, 10, 39 and 46% in rev-vdW-DF2; 43, 42, 41 and 53% in RPBE; 4, 5, 35 and 24% in ωB97M-V.", "Energies are electronic ones, extrapolated to no smearing, with no zero-point, thermal or entropy terms and no spin–orbit coupling. They hold for this slab and coverage, and the slab's size wasn't varied for this case.", "These are differences between minima. No barrier was calculated, nor any decomposition of the ligands, and each gas is the one written molecule, though some would condense or form larger ones."], "values": [{"quantity": "energy to take up the last ligand from its acid", "definition": "[the starting surface] + NH₃ → [the surface with 1 NH₂ on its Si atom and 1 F fewer] + HF", "eV": {"r²SCAN+rVV10": 0.78, "HSE06-D3(BJ)": 0.67, "rev-vdW-DF2": 0.7, "RPBE": 0.79, "ωB97M-V": 0.71}, "agreement": "The 4 methods with dispersion agree on the sign, and span 0.11 eV, or 14% of r²SCAN+rVV10's value. RPBE, without dispersion, has the same sign as r²SCAN+rVV10."}], "states": {"about": "All of these are r²SCAN+rVV10's, unless a key names another method. An atom's number is its place in the cell, and a bonded neighbour is any atom within about 1.3 times the sum of the covalent radii. A slab's gap and edges are those of the whole thin slab at its k-points, surface states and underside included, so they aren't the material's own. The dipole is the whole cell's, and is positive where its positive end is on top. Numbers differ from state to state. Positions are those of the reacting atom, its ligands and their bonded neighbours, or of the atoms around a vacancy, with the vacuum along +z.", "each": [{"state": "the starting surface", "formula": "Si₃₂H₈O₅₆F₈", "bonded_neighbours_Å": {"Si82": "F102 1.57, O86 1.61, O80 1.61, O58 1.62"}, "bonds_that_tie_it_to_the_surface_Å": {"Si82": [1.61, 1.61, 1.62]}, "bader_charges_e": {"Si82": 3.37}, "gap_eV": {"r²SCAN+rVV10": 7.07, "HSE06-D3(BJ)": 8.23}, "band_edges_from_the_vacuum_eV": {"r²SCAN+rVV10": {"highest_filled": -9.39, "lowest_empty": -2.32}, "HSE06-D3(BJ)": {"highest_filled": -10.29, "lowest_empty": -2.06}}, "dipole_e_Å": -1.07, "positions_Å": "O58 3.66 1.54 11.73; O80 2.19 3.58 12.39; Si82 3.50 2.74 12.79; O86 4.80 3.69 12.83; F102 3.30 2.15 14.23"}, {"state": "the surface with 1 NH₂ on its Si atom and 1 F fewer", "formula": "Si₃₂NH₁₀O₅₆F₇", "bonded_neighbours_Å": {"Si82": "O80 1.62, O86 1.63, O58 1.63, N104 1.67"}, "bonds_that_tie_it_to_the_surface_Å": {"Si82": [1.62, 1.63, 1.63]}, "ligands'_bonds_to_metal_atoms_Å": ["NH₂: N104–Si82 1.67"], "rise_from_its_starting_place_Å": 0.05, "bader_charges_e": {"Si82": 3.33, "N104": -1.62, "sum over the ligands": -0.77}, "gap_eV": {"r²SCAN+rVV10": 5.39, "HSE06-D3(BJ)": 6.43}, "band_edges_from_the_vacuum_eV": {"r²SCAN+rVV10": {"highest_filled": -7.33, "lowest_empty": -1.94}, "HSE06-D3(BJ)": {"highest_filled": -8.12, "lowest_empty": -1.7}}, "dipole_e_Å": -0.7, "positions_Å": "O58 3.68 1.60 11.68; O80 2.17 3.62 12.40; Si82 3.45 2.73 12.84; O86 4.77 3.68 12.85; N104 3.11 2.04 14.33; H105 3.69 1.37 14.79; H106 2.31 2.31 14.88"}, {"state": "NH₃", "formula": "NH₃", "bonded_neighbours_Å": {"H1": "N2 1.01"}, "bader_charges_e": {"H1": 0.35, "N2": -1.05}}, {"state": "HF", "formula": "HF", "bonded_neighbours_Å": {"H1": "F2 0.92"}, "bader_charges_e": {"H1": 0.72, "F2": -0.72}}]}, "run_times": ["r²SCAN+rVV10 relaxation in our DFT code, with the learned potential PET-MAD choosing the steps, 2 runs (104 to 106 atoms): 38 to 73 s each on 16 vCPUs (AMD EPYC, Intel Xeon).", "r²SCAN+rVV10 single point in our DFT code, with a search for lower electronic states, 2 runs (104 to 106 atoms): 71 to 135 s each on 16 vCPUs (AMD EPYC, Intel Xeon).", "search for low forms with the learned potential PET-MAD and D3(BJ) (104 atoms): 2,280 s on 32 vCPUs (AMD EPYC).", "rev-vdW-DF2 single point in our DFT code, with a search for lower electronic states, 2 runs (104 to 106 atoms): 32 to 41 s each on 16 vCPUs (AMD EPYC).", "RPBE single point in our DFT code, with a search for lower electronic states, 2 runs (104 to 106 atoms): 24 to 31 s each on 16 vCPUs (AMD EPYC, Intel Xeon).", "HSE06-D3(BJ) single point in our DFT code, with a search for lower electronic states (104 atoms): 127 s on 16 vCPUs (AMD EPYC).", "ωB97M-V single point in our DFT code, with a search for lower electronic states (104 atoms): 360 s on 16 vCPUs (AMD EPYC).", "search for low forms with the learned potential PET-MAD and D3(BJ) (106 atoms): 1,432 s on 16 vCPUs (AMD EPYC).", "HSE06-D3(BJ) single point in our DFT code, with a search for lower electronic states (106 atoms): 14 s on one H100.", "ωB97M-V single point in our DFT code, with a search for lower electronic states (106 atoms): 28 s on one H100.", "search for a molecule's low forms with the learned potential OrbMol-v2, 2 runs (2 to 4 atoms): 16 to 19 s each on 8 vCPUs (AMD EPYC).", "r²SCAN+rVV10 relaxation of a molecule in our DFT code, with the learned potential OrbMol-v2 choosing the steps, 2 runs (2 to 4 atoms): 12 to 25 s each on 16 vCPUs (AMD EPYC, Intel Xeon).", "r²SCAN+rVV10 single point of a molecule in our DFT code, with a search for lower electronic states, 2 runs (2 to 4 atoms): 32 to 81 s each on 8 vCPUs (AMD EPYC, Intel Xeon).", "rev-vdW-DF2 single point of a molecule in our DFT code, with a search for lower electronic states, 2 runs (2 to 4 atoms): 18 to 50 s each on 8 vCPUs (AMD EPYC, Intel Xeon).", "RPBE single point of a molecule in our DFT code, with a search for lower electronic states, 2 runs (2 to 4 atoms): 9 to 29 s each on 8 vCPUs (AMD EPYC, Intel Xeon).", "HSE06-D3(BJ) single point of a molecule in our DFT code, with a search for lower electronic states, 2 runs (2 to 4 atoms): 19 to 54 s each on 8 vCPUs (AMD EPYC, Intel Xeon).", "ωB97M-V single point of a molecule in our DFT code, with a search for lower electronic states, 2 runs (2 to 4 atoms): 66 to 191 s each on 8 vCPUs (AMD EPYC, Intel Xeon)."]}